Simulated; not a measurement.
{"material": "Pm-3m YAg(100) on I4/mcm Fe₂B(001)", "family": "joints between two conductors", "design": {"substrate": "Fe2B", "film": "YAg", "fit": 1}, "method": "One abrupt interface between two stoichiometric slabs in vacuum, at 0 K, with the film strained to the substrate. Indices are on the axes of each space group's standard setting. Each crystal was relaxed beforehand in r²SCAN+rVV10 in VASP. The learned potential PET-MAD ranked its faces and endings, and with D3 chose the arrangement, and but for magnetic metals and some other magnets set the film's thinning and inner displacements and each slab's far face, which DFT holds as they are. r²SCAN+rVV10 in our DFT code (PAW, 480 eV, dipole correction) relaxed up to 6 Å on each side of the interface, and the same atoms of each slab alone, for up to three pairs of endings. The values are those of the pair with the highest work of separation less the cost of its two cuts, which is the potential's less what the bare slabs gain in DFT.", "check_against_measurements": {"summary": "The works were compared with published values for 30 pairs. The 6 pairs of solid elements, whose values rest on estimated surface energies, were 0.27 J/m² off (root mean square), but the 24 of a metal on a carbide, nitride or boride, mostly measured as liquid drops and then raised by 28% (the median by which the solid metals' calculated surface energies exceed their liquids' measured surface tensions), were 1.3 J/m² too high on average, and their differences hardly beat predicting none (1.15 against 1.26 J/m²). The work functions of 41 faces, nearly all of elements, were 0.31 eV off, and 0.11 eV too low on average. Works between other compounds, and the distance, are unchecked. About a fifth of the library was added after this comparison: most of its magnets, ordered alloys and semimetals, every crystal of over 24 atoms, and those with Pr, Nd or a noble gas.", "properties": {"work of separation": {"bar": "missed, with an error in a change of 1.18 J/m², against a bar of 0.45 and 1.44 for predicting no change", "least_change_taken_as_resolved": "1.45 J/m²"}, "contact potential": {"bar": "missed, with an error in a change of 0.41 eV, against a bar of 0.30 and 0.82 for predicting no change", "least_change_taken_as_resolved": "0.45 eV"}}}, "warnings": ["Nothing tests how far the two crystals would react in time, or whether this interface could be grown. Other faces, endings or oxygen contents can give very different values."], "substrate": {"formula": "Fe2B", "space_group": "I4/mcm", "lattice_lengths_A": [5.081, 5.081, 4.226], "face": "(001)", "cells_in_the_ending": 1, "outer_planes_before_relaxing": "B₂, Fe₄ at 1.1 Å, B₂ at 2.1 Å", "on_the_relaxed_bare_face": "each element's outermost atom lies at a depth of 0.0 Å for B and 0.7 Å for Fe", "bare_work_function_eV": 5.46}, "film": {"formula": "YAg", "space_group": "Pm-3m", "lattice_lengths_A": [3.61, 3.61, 3.61], "face": "(100)", "cells_in_the_ending": 1, "outer_planes_before_relaxing": "Y, Ag at 1.8 Å", "on_the_relaxed_bare_face": "each element's outermost atom lies at a depth of 0.0 Å for Y and 1.6 Å for Ag", "note": "The lattice lengths are the unstrained crystal's, and the bare levels the strained film's.", "bare_work_function_eV": 3.38}, "fit": "2 cells of YAg(100) on 1 of Fe₂B(001), with [01-1] along [010], in 25.8 Å² and 52 atoms; the film is strained by −0.5% and −0.5% in the plane and +0.6% along its normal", "values": {"work_of_separation_J_per_m2": 4.26, "shortest_distance_across_A": 2.74, "contact_potential_eV": -2.08}, "standard_errors": {}, "definitions": {"work_of_separation_J_per_m2": "The energy to part the interface into two relaxed slabs, with the film still strained.", "shortest_distance_across_A": "The shortest distance between an atom of the substrate and one of the film.", "contact_potential_eV": "The film's work function less the substrate's, on the bare faces that join."}, "search": ["the learned potential PET-MAD, with D3's dispersion, relaxed 48 placings of 6 pairs of endings, and has a work of separation of 5.25 J/m² for this one", "Fe₂B ends, before relaxing and in one cell of its face, in B₂, Fe₄ at 1.1 Å, B₂ at 2.1 Å", "YAg ends, before relaxing and in one cell of its face, in Y, Ag at 1.8 Å", "the potential has no spin, and was given Cr in place of Fe", "in the search, ferromagnetic Fe₂B kept its bulk's structure throughout"], "other_endings": ["in the same DFT with Fe₂B ending in B, Fe₄ at 1.1 Å, B₂ at 2.1 Å (the cut goes through a plane of B₂, and leaves it partly filled, with B), which ranks 1.05 J/m² behind: contact potential −1.90 eV and work of separation 3.60 J/m², with a bare work function of 5.28 eV for Fe₂B and Y–Fe nearest across (its joined cell's furthest atom, of B, moved 0.16 Å)"], "bonding": "shortest distance across 2.74 Å (Y–Fe, the film's atom first); contacts within 1.17 times their covalent radii and 0.7 Å of both atoms' shortest: Y–Fe 31.0 per nm² at 2.74–3.34 Å, Y–B 31.0 per nm² at 2.92 Å", "structure": {"cell_A": [[5.081, 0.0, 0.0], [0.0, 5.081, 0.0], [0.0, 0.0, 40.32]], "symbols": "Fe Fe Fe Fe B B Fe Fe Fe Fe B B Fe Fe Fe Fe B B Fe Fe Fe Fe B B Fe Fe Fe Fe B B Fe Fe Fe Fe B B Ag Y Ag Y Ag Y Ag Y Ag Y Ag Y Ag Y Ag Y", "substrate_atoms": 36, "positions_from_the_learned_potential_A": [[1.69, 0.85, 7.29], [3.39, 4.23, 7.29], [4.23, 1.69, 7.29], [0.85, 3.39, 7.29], [0.0, 0.0, 8.35], [2.54, 2.54, 8.35], [4.23, 3.39, 9.4], [0.85, 1.69, 9.4], [1.69, 4.23, 9.4], [3.39, 0.85, 9.4], [2.54, 2.54, 10.46], [0.0, 0.0, 10.46], [1.69, 0.85, 11.52], [3.39, 4.23, 11.52], [4.23, 1.69, 11.52], [0.85, 3.39, 11.52], [0.0, 5.08, 12.57], [2.54, 2.54, 12.57], [4.23, 3.39, 13.63], [0.85, 1.69, 13.63], [1.69, 4.23, 13.63], [3.39, 0.85, 13.63], [2.54, 2.54, 14.69], [0.0, 5.08, 14.69], [1.69, 0.85, 15.74], [3.39, 4.23, 15.74], [4.23, 1.69, 15.74], [0.85, 3.39, 15.74], [0.0, 5.08, 16.8], [2.54, 2.54, 16.8], [4.23, 3.39, 17.86], [0.85, 1.69, 17.86], [1.69, 4.23, 17.86], [3.39, 0.85, 17.86], [2.54, 2.54, 18.91], [0.0, 5.08, 18.91], [5.08, 0.0, 33.03], [5.07, 2.54, 31.3], [5.08, 0.01, 29.47], [5.07, 2.54, 27.68], [5.07, 0.0, 25.86], [5.08, 2.54, 24.06], [5.07, 0.0, 22.3], [5.08, 2.54, 20.34], [2.54, 2.54, 33.03], [2.53, 5.08, 31.3], [2.54, 2.55, 29.47], [2.53, 0.0, 27.68], [2.53, 2.54, 25.86], [2.54, 0.0, 24.06], [2.54, 2.54, 22.3], [2.54, 5.08, 20.34]], "relaxed_positions_A": [[1.69, 0.85, 7.29], [3.39, 4.23, 7.29], [4.23, 1.69, 7.29], [0.85, 3.39, 7.29], [0.0, 0.0, 8.35], [2.54, 2.54, 8.35], [4.23, 3.39, 9.4], [0.85, 1.69, 9.4], [1.69, 4.23, 9.4], [3.39, 0.85, 9.4], [2.54, 2.54, 10.46], [0.0, 0.0, 10.46], [1.69, 0.85, 11.52], [3.39, 4.23, 11.52], [4.23, 1.69, 11.52], [0.85, 3.39, 11.52], [0.0, 5.08, 12.57], [2.54, 2.54, 12.57], [4.23, 3.39, 13.63], [0.85, 1.69, 13.63], [1.69, 4.23, 13.63], [3.39, 0.85, 13.63], [2.54, 2.54, 14.69], [0.0, 5.08, 14.68], [1.69, 0.85, 15.75], [3.39, 4.23, 15.75], [4.23, 1.69, 15.75], [0.85, 3.39, 15.75], [0.0, 5.08, 16.81], [2.54, 2.54, 16.81], [4.17, 3.45, 17.87], [0.91, 1.63, 17.87], [1.63, 4.17, 17.87], [3.45, 0.91, 17.87], [2.54, 2.54, 18.86], [0.0, 5.08, 18.86], [5.08, 0.0, 32.96], [5.08, 2.54, 31.24], [5.08, 0.0, 29.4], [5.08, 2.54, 27.61], [5.08, 0.0, 25.8], [5.08, 2.54, 23.97], [5.08, 0.0, 22.21], [5.08, 2.54, 20.29], [2.54, 2.54, 32.96], [2.54, 5.08, 31.24], [2.54, 2.54, 29.4], [2.54, 0.0, 27.61], [2.54, 2.54, 25.8], [2.54, 0.0, 23.97], [2.54, 2.54, 22.21], [2.54, 5.08, 20.29]], "largest_force_eV_per_A": 0.03}, "run_times": ["structure search with the learned potential PET-MAD and D3 (52 atoms): 130 s on 16 vCPUs (AMD EPYC).", "r²SCAN+rVV10 relaxation of a slab in our DFT code, 4 runs (36 to 52 atoms): 140 to 662 s each on 16 vCPUs (AMD EPYC, Intel Xeon).", "r²SCAN+rVV10 single point of a slab in our DFT code, 4 runs (36 to 52 atoms): 67 to 305 s each on 16 vCPUs (AMD EPYC, Intel Xeon).", "r²SCAN+rVV10 relaxation of a slab in our DFT code (16 atoms): 50 s on 16 vCPUs (Intel Xeon).", "r²SCAN+rVV10 single point of a slab in our DFT code (16 atoms): 55 s on 16 vCPUs (Intel Xeon)."]}